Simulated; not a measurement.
{"formula": "CsMgH3", "space_group": "R-3m", "property": "point defect", "of": {"defect": "K on Cs's site", "site": ["Cs", "3a", 0, 0, 0]}, "method": {"name": "HSE06 supercell at one k-point, with the atoms held where r²SCAN left them after a search in PBEsol, and corrected for its size", "program": "VASP 6.6.1, with our DFT code for the band gap and the permittivities, and pydefect 0.10.1 for the correction"}, "notes": ["An electron that might trap itself beside it wasn't sought. This K has no valence electron left to give once the defect's charge is 0, so at +2 the further holes are on the host's atoms. Only the nearest neighbours are listed, so longer bonds may be left out.", "The remaining notes are on the crystal's structure and ground state.", "The measured crystal that matches it was made under high pressure, and may be only metastable at normal pressure.", "The gap in r²SCAN is typically 20 to 30% too narrow, by our tests."], "caution": "Some of these results are doubtful; see the notes after them.", "structure": {"cell": {"a": 6.232, "c": 22.249}, "sites": [["Cs", "3a", 0, 0, 0], ["Cs", "6c", 0, 0, 0.2132], ["Mg", "3b", 0, 0, 0.5], ["Mg", "6c", 0, 0, 0.3791], ["H", "9e", 0.5, 0, 0], ["H", "18h", 0.1362, 0.8638, 0.5591]], "relaxed_in": "r²SCAN", "starting_structure": "a measured one, of the deuterated compound, from the Crystallography Open Database"}, "values": {"host_band_gap_eV": 3.67, "stable_charges": [2, 0], "transition_levels": [{"charges": "+2/0", "above_valence_band_eV": 1.04, "below_conduction_band_eV": 2.63}]}, "ground_state": {"method": "r²SCAN", "program": "our DFT code", "energy_above_hull_meV_per_atom": 0, "magnetic_order": "none"}, "notes_on_the_results": {"notes": ["Charges from +2 to −2 were calculated, in a supercell of 60 atoms whose images lie 10.3 Å apart. There, at one mean-value k-point, away from Γ, VASP relaxed 18 defect structures with PBEsol, and then, with r²SCAN, the best at each charge that the defect held. A relaxation stops, often at its first step in the second functional, once it is predicted to gain under 4 meV more in the first or 8 meV in the second, and that gain is counted. One that runs out of steps may have up to 50 meV left. The size correction (after Kumagai and Oba) uses a static permittivity of 7.9. Of two sites it is on the one that is lowest at a charge of 0, by 0.05 eV in PBEsol. Its other charges were started only there, and on another site its levels may differ.", "VASP then ran HSE06 on four of the defect's structures and on the perfect cell, with the atoms held. Those are the states that were stable in r²SCAN or might become so, and the hybrid hasn't tested any other charge. The valence-band top is the perfect cell's highest level, moved by r²SCAN's step from its k-point to the true top, and the gap of 3.7 eV is HSE06's by our DFT code.", "As the Fermi level rises through the gap, the defect's charge goes from +2 to 0. (+2/0) lies 1.04 eV above the valence-band top and 2.63 eV below the conduction-band bottom. It takes more than one electron at once (negative U), and there the charge +1 lies 0.58 eV higher. No negative state was found to be stable in the gap.", "Counting from the valence-band top, the study from r²SCAN's energies, in the same gap, has (+2/0) at 0.98 eV.", "At a charge of 0, it has 12 H at 3.06 to 3.21 Å and 6 Mg at 3.71 Å, where Cs had 12 H at 3.12 to 3.20 Å and 6 Mg at 3.74 Å. At a charge of +2, it has 9 H at 2.65 to 3.16 Å and 3 Mg at 3.40 to 3.53 Å, where Cs had 12 H at 3.12 to 3.20 Å and 6 Mg at 3.74 Å (of which 3 Mg are now 4.17 to 4.63 Å away and 3 H are now 3.40 to 3.43 Å away), and lies 0.4 Å off the site, and 2 H atoms have moved 1.4 to 1.5 Å towards the defect's site, and two H have formed a bond of 0.77 Å.", "In the study in r²SCAN, but for the move of the valence-band top to HSE06's, the last hole at a charge of +2 is bound hardly more deeply, if at all, than one that traps itself in the perfect crystal, which gains 0.42 eV with its self-interaction avoided. So it may belong or pass to the host, and that charge may not be stable. HSE06 often makes so wide a gap too narrow, by a few tenths of an eV or, in the widest, by over 2 eV, so levels may lie further from one edge or both than is given, and one just inside the true gap may be missed.", "Another form of this crystal is 3 meV per atom lower, so this one may be unstable to a distortion that this supercell can't hold."], "on_the_method": {"known_error": "This sort of defect wasn't checked systematically, but donors' levels deeper than 0.1 eV were 0.3 eV from measured ones on average, and anion vacancies' 0.5 eV."}}, "run_times": {"this_property": ["Our DFT code, r²SCAN single point (15 atoms, 49 k-points): 6 s on 4 vCPUs (Intel Xeon).", "Our DFT code, HSE06 single point with band energies (15 atoms, 25 k-points, bands at 2 k-points): 21 s on 16 vCPUs (AMD EPYC).", "Our DFT code, r²SCAN single point with band energies (15 atoms, 108 k-points, bands at 4 k-points): 10 s on 4 vCPUs (Intel Xeon).", "Our DFT code, r²SCAN DFPT Γ-point phonons, permittivity and Born charges with their ground state (15 atoms, 49 k-points, further k-points of its own for the field's response): 17 s on 16 vCPUs (AMD EPYC).", "pydefect, finite-size charge corrections, 29 runs: 2 to 4 s each on 4 vCPUs, summing to 74 s.", "Its runs, timed or not, include those on the perfect crystal, and the semilocal search for the defect's structures."]}}